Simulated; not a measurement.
{"series": "Wet etching by HCl, with 3 further water molecules: MF₂(H₂O)–OM(OH)₂(H₂O)", "what_changes": "the element M", "about": "These values are gathered from the members' own records, and the series may have further members that aren't given here. A pair of members is compared in the methods that have both. The methods disagree on it if two put it in opposite orders, each by more than any stated margin, and it's otherwise too close to tell if one is within that margin. Signs are counted likewise. A percentage is null where the mean size is within the margin. Agreement between methods doesn't show that they're right.", "quantities": [{"quantity": "the free-energy barrier at 25 °C, in kJ/mol, as the largest rise from the separate reactants, their complex or an intermediate", "methods_and_checks": ["Each cluster is a free molecule, whose name gives the bond that breaks after a dash, or as atoms 1 and 2 of its SMILES, and one step's rate isn't a film's etch rate. The functionals' values are def2-TZVPD single points by PySCF 2.15.1, in SMD water unless another continuum is named, on B3LYP-D4's structures, which a learned potential proposed, and with B3LYP-D4's vibrations. Any CCSD(T) is Psi4 1.11's DLPNO, with MP2's correction to the basis limit and ωB97M-V's solvation. The separate reactants are the cluster alone, and the etchant with its waters, each at 1 mol/L but for water, which is pure. Every method's barrier is along the path whose top is the lowest found by ωB97M-V, though it may start from a minimum beside that path, and every method's highest free energy is on that same path, which needn't be the lowest by the other methods. These calculations missed their check against measurements. ωB97M-V's barriers are 13 kJ/mol (17%) off on average for molecules in water, and order 49 of 53 clearly different pairs rightly, but its differences are about as far off as the measured ones are large. Against films' etch rates it's 27 kJ/mol (30%) off for Si, Ge and their compounds, and 44 (54%) too low for metals' oxides. It orders only 24 of 35 clear pairs of films rightly, and wrongly makes nitride faster than silica in dilute HF, and Ge slower than Si in H₂O₂.", "A metal starts with at most four neighbours here, fewer than it has in many solids, and so may react far more easily than its film. Its levels include its uptake of water, which is taken to be fast, so they aren't like for like with a nonmetal's. It can take up only the case's own few waters, which it shares with any second metal, so it may still have too few.", "The etchant's parts start together, and the cost of bringing them together from a dilute bath is left out."], "members": [{"member": "AlF₂(H₂O)–OAl(OH)₂(H₂O)", "note": "Binding first. Its zero leaves out the coming together of Cl⁻ and H₃O⁺ from a dilute bath, whose free energy is +22 kJ/mol by ωB97M-V at 1 mol/L, from three waters round each. The cluster's form has OH(Al) and OH(Al)(Al) in place of the named form's O(Al)(Al) and OH₂(Al), since none was found that is clearly lower by ωB97M-V.", "ωB97M-V": 62.3, "PBE0-D3(BJ)": 50.8, "r²SCAN-D4": 59.1, "LC-ωPBE-D3(BJ)": 58.7, "ωB97M-V in C-PCM": 60.8}, {"member": "GaF₂(H₂O)–OGa(OH)₂(H₂O)", "note": "Binding first. Its zero leaves out the coming together of Cl⁻ and H₃O⁺ from a dilute bath, whose free energy is +22 kJ/mol by ωB97M-V at 1 mol/L, from three waters round each. The cluster's form has OH(Ga) and OH(Ga)(Ga) in place of the named form's O(Ga)(Ga) and OH₂(Ga), since none was found that is clearly lower by ωB97M-V.", "ωB97M-V": 36.0, "PBE0-D3(BJ)": 29.5, "r²SCAN-D4": 35.4, "LC-ωPBE-D3(BJ)": 32.3, "ωB97M-V in C-PCM": 47.2}, {"member": "InF₂(H₂O)–OIn(OH)₂(H₂O)", "note": "Binding first. Its zero leaves out the coming together of Cl⁻ and H₃O⁺ from a dilute bath, whose free energy is +22 kJ/mol by ωB97M-V at 1 mol/L, from three waters round each. The cluster's form has OH(In) and OH(In)(In) in place of the named form's O(In)(In) and OH₂(In), since none was found that is clearly lower by ωB97M-V.", "ωB97M-V": 39.0, "PBE0-D3(BJ)": 32.4, "r²SCAN-D4": 34.7, "LC-ωPBE-D3(BJ)": 35.7, "ωB97M-V in C-PCM": 41.9}, {"member": "YF₂(H₂O)–OY(OH)₂(H₂O)", "note": "Binding first. Its zero leaves out the coming together of Cl⁻ and H₃O⁺ from a dilute bath, whose free energy is +22 kJ/mol by ωB97M-V at 1 mol/L, from three waters round each. The cluster's form has OH(Y) and OH(Y)(Y) in place of the named form's O(Y)(Y) and OH₂(Y), since none was found that is clearly lower by ωB97M-V.", "ωB97M-V": 45.8, "PBE0-D3(BJ)": 33.0, "r²SCAN-D4": 35.3, "LC-ωPBE-D3(BJ)": 40.2, "ωB97M-V in C-PCM": 56.1}], "agreement": {"margin": 4.0, "all methods": {"on_each_member's_sign": {"agree": 4, "disagree": 0}, "on_each_pair's_order": {"agree": 3, "disagree": 0, "too_close_to_tell": 3}}, "PBE0-D3(BJ) against ωB97M-V": {"on_each_member's_sign": {"agree": 4, "disagree": 0}, "on_each_pair's_order": {"agree": 3, "disagree": 0, "too_close_to_tell": 3}, "mean_difference": -9.35, "mean_absolute_difference_as_percent_of_the_mean_size": 20.4, "mean_absolute_difference_in_changes_between_members_as_percent_of_their_mean_size": 27.8}, "r²SCAN-D4 against ωB97M-V": {"on_each_member's_sign": {"agree": 4, "disagree": 0}, "on_each_pair's_order": {"agree": 3, "disagree": 0, "too_close_to_tell": 3}, "mean_difference": -4.65, "mean_absolute_difference_as_percent_of_the_mean_size": 10.2, "mean_absolute_difference_in_changes_between_members_as_percent_of_their_mean_size": 35.9}, "LC-ωPBE-D3(BJ) against ωB97M-V": {"on_each_member's_sign": {"agree": 4, "disagree": 0}, "on_each_pair's_order": {"agree": 5, "disagree": 0, "too_close_to_tell": 1}, "mean_difference": -4.05, "mean_absolute_difference_as_percent_of_the_mean_size": 8.8, "mean_absolute_difference_in_changes_between_members_as_percent_of_their_mean_size": 8.2}, "ωB97M-V in C-PCM against ωB97M-V": {"on_each_member's_sign": {"agree": 4, "disagree": 0}, "on_each_pair's_order": {"agree": 5, "disagree": 0, "too_close_to_tell": 1}, "mean_difference": 5.73, "mean_absolute_difference_as_percent_of_the_mean_size": 14.1, "mean_absolute_difference_in_changes_between_members_as_percent_of_their_mean_size": 53.1}}}, {"quantity": "the path's highest free energy above the separate reactants at 25 °C, in kJ/mol", "methods_and_checks": ["Each cluster is a free molecule, whose name gives the bond that breaks after a dash, or as atoms 1 and 2 of its SMILES, and one step's rate isn't a film's etch rate. The functionals' values are def2-TZVPD single points by PySCF 2.15.1, in SMD water unless another continuum is named, on B3LYP-D4's structures, which a learned potential proposed, and with B3LYP-D4's vibrations. Any CCSD(T) is Psi4 1.11's DLPNO, with MP2's correction to the basis limit and ωB97M-V's solvation. The separate reactants are the cluster alone, and the etchant with its waters, each at 1 mol/L but for water, which is pure. Every method's barrier is along the path whose top is the lowest found by ωB97M-V, though it may start from a minimum beside that path, and every method's highest free energy is on that same path, which needn't be the lowest by the other methods. These calculations missed their check against measurements. ωB97M-V's barriers are 13 kJ/mol (17%) off on average for molecules in water, and order 49 of 53 clearly different pairs rightly, but its differences are about as far off as the measured ones are large. Against films' etch rates it's 27 kJ/mol (30%) off for Si, Ge and their compounds, and 44 (54%) too low for metals' oxides. It orders only 24 of 35 clear pairs of films rightly, and wrongly makes nitride faster than silica in dilute HF, and Ge slower than Si in H₂O₂.", "A metal starts with at most four neighbours here, fewer than it has in many solids, and so may react far more easily than its film. Its levels include its uptake of water, which is taken to be fast, so they aren't like for like with a nonmetal's. It can take up only the case's own few waters, which it shares with any second metal, so it may still have too few.", "The etchant's parts start together, and the cost of bringing them together from a dilute bath is left out."], "members": [{"member": "AlF₂(H₂O)–OAl(OH)₂(H₂O)", "ωB97M-V": 3.5, "PBE0-D3(BJ)": 11.6, "r²SCAN-D4": 4.1, "LC-ωPBE-D3(BJ)": 7.1, "ωB97M-V in C-PCM": -9.8}, {"member": "GaF₂(H₂O)–OGa(OH)₂(H₂O)", "ωB97M-V": -23.3, "PBE0-D3(BJ)": -11.8, "r²SCAN-D4": -24.2, "LC-ωPBE-D3(BJ)": -10.9, "ωB97M-V in C-PCM": -24.7}, {"member": "InF₂(H₂O)–OIn(OH)₂(H₂O)", "ωB97M-V": -91.6, "PBE0-D3(BJ)": -63.8, "r²SCAN-D4": -90.3, "LC-ωPBE-D3(BJ)": -74.3, "ωB97M-V in C-PCM": -122.2}, {"member": "YF₂(H₂O)–OY(OH)₂(H₂O)", "ωB97M-V": -112.3, "PBE0-D3(BJ)": -90.1, "r²SCAN-D4": -104.0, "LC-ωPBE-D3(BJ)": -104.1, "ωB97M-V in C-PCM": -173.2}], "agreement": {"margin": 4.0, "all methods": {"on_each_member's_sign": {"agree": 3, "disagree": 1}, "on_each_pair's_order": {"agree": 6, "disagree": 0}}, "PBE0-D3(BJ) against ωB97M-V": {"on_each_member's_sign": {"agree": 3, "disagree": 0, "too_close_to_tell": 1}, "on_each_pair's_order": {"agree": 6, "disagree": 0}, "mean_difference": 17.4, "mean_absolute_difference_as_percent_of_the_mean_size": 30.2, "mean_absolute_difference_in_changes_between_members_as_percent_of_their_mean_size": 16.8}, "r²SCAN-D4 against ωB97M-V": {"on_each_member's_sign": {"agree": 3, "disagree": 0, "too_close_to_tell": 1}, "on_each_pair's_order": {"agree": 6, "disagree": 0}, "mean_difference": 2.32, "mean_absolute_difference_as_percent_of_the_mean_size": 4.8, "mean_absolute_difference_in_changes_between_members_as_percent_of_their_mean_size": 6.8}, "LC-ωPBE-D3(BJ) against ωB97M-V": {"on_each_member's_sign": {"agree": 3, "disagree": 0, "too_close_to_tell": 1}, "on_each_pair's_order": {"agree": 6, "disagree": 0}, "mean_difference": 10.4, "mean_absolute_difference_as_percent_of_the_mean_size": 18.0, "mean_absolute_difference_in_changes_between_members_as_percent_of_their_mean_size": 10.9}, "ωB97M-V in C-PCM against ωB97M-V": {"on_each_member's_sign": {"agree": 3, "disagree": 0, "too_close_to_tell": 1}, "on_each_pair's_order": {"agree": 6, "disagree": 0}, "mean_difference": -26.6, "mean_absolute_difference_as_percent_of_the_mean_size": 46.0, "mean_absolute_difference_in_changes_between_members_as_percent_of_their_mean_size": 47.1}}}, {"quantity": "the free energy of the whole reaction with the neutral reagent, between separate molecules with no explicit water at 25 °C, in kJ/mol", "methods_and_checks": ["Each cluster is a free molecule, whose name gives the bond that breaks after a dash, or as atoms 1 and 2 of its SMILES, and one step's rate isn't a film's etch rate. The functionals' values are def2-TZVPD single points by PySCF 2.15.1, in SMD water unless another continuum is named, on B3LYP-D4's structures, which a learned potential proposed, and with B3LYP-D4's vibrations. Any CCSD(T) is Psi4 1.11's DLPNO, with MP2's correction to the basis limit and ωB97M-V's solvation. The separate reactants are the cluster alone, and the etchant with its waters, each at 1 mol/L but for water, which is pure.", "Against eight measured equilibria, ωB97M-V's net reactions are 28 kJ/mol (109%) too favourable for the four in which HF replaces a borate's OH, and 6 (47%) off on average for the rest."], "members": [{"member": "AlF₂(H₂O)–OAl(OH)₂(H₂O)", "note": "The form of [OH][Al]([OH])(<-[OH2])[O][Al](<-[OH2])([F])[F] that is used has OH(Al) and OH(Al)(Al) in place of the named form's O(Al)(Al) and OH₂(Al), since none was found that is clearly lower by ωB97M-V.", "ωB97M-V": 5.5, "PBE0-D3(BJ)": 8.2, "r²SCAN-D4": 10.9, "LC-ωPBE-D3(BJ)": 8.1, "CCSD(T)": 3.9, "ωB97M-V in C-PCM": 20.5}, {"member": "GaF₂(H₂O)–OGa(OH)₂(H₂O)", "note": "The form of [OH][Ga]([OH])(<-[OH2])[O][Ga](<-[OH2])([F])[F] that is used has OH(Ga) and OH(Ga)(Ga) in place of the named form's O(Ga)(Ga) and OH₂(Ga), since none was found that is clearly lower by ωB97M-V.", "ωB97M-V": -22.8, "PBE0-D3(BJ)": -20.6, "r²SCAN-D4": -17.7, "LC-ωPBE-D3(BJ)": -18.0, "CCSD(T)": -24.3, "ωB97M-V in C-PCM": -10.8}, {"member": "InF₂(H₂O)–OIn(OH)₂(H₂O)", "note": "The form of [OH][In]([OH])(<-[OH2])[O][In](<-[OH2])([F])[F] that is used has OH(In) and OH(In)(In) in place of the named form's O(In)(In) and OH₂(In), since none was found that is clearly lower by ωB97M-V.", "ωB97M-V": -41.2, "PBE0-D3(BJ)": -39.9, "r²SCAN-D4": -37.1, "LC-ωPBE-D3(BJ)": -35.0, "CCSD(T)": -40.2, "ωB97M-V in C-PCM": -34.2}, {"member": "YF₂(H₂O)–OY(OH)₂(H₂O)", "note": "The form of [OH][Y]([OH])(<-[OH2])[O][Y](<-[OH2])([F])[F] that is used has OH(Y) and OH(Y)(Y) in place of the named form's O(Y)(Y) and OH₂(Y), since none was found that is clearly lower by ωB97M-V.", "ωB97M-V": -36.9, "PBE0-D3(BJ)": -33.0, "r²SCAN-D4": -33.2, "LC-ωPBE-D3(BJ)": -31.6, "CCSD(T)": -37.9, "ωB97M-V in C-PCM": -23.8}], "agreement": {"margin": 4.0, "all methods": {"on_each_member's_sign": {"agree": 3, "disagree": 0, "too_close_to_tell": 1}, "on_each_pair's_order": {"agree": 5, "disagree": 0, "too_close_to_tell": 1}}, "PBE0-D3(BJ) against ωB97M-V": {"on_each_member's_sign": {"agree": 4, "disagree": 0}, "on_each_pair's_order": {"agree": 6, "disagree": 0}, "mean_difference": 2.53, "mean_absolute_difference_as_percent_of_the_mean_size": 9.5, "mean_absolute_difference_in_changes_between_members_as_percent_of_their_mean_size": 5.4}, "r²SCAN-D4 against ωB97M-V": {"on_each_member's_sign": {"agree": 4, "disagree": 0}, "on_each_pair's_order": {"agree": 5, "disagree": 0, "too_close_to_tell": 1}, "mean_difference": 4.57, "mean_absolute_difference_as_percent_of_the_mean_size": 17.2, "mean_absolute_difference_in_changes_between_members_as_percent_of_their_mean_size": 4.0}, "LC-ωPBE-D3(BJ) against ωB97M-V": {"on_each_member's_sign": {"agree": 4, "disagree": 0}, "on_each_pair's_order": {"agree": 5, "disagree": 0, "too_close_to_tell": 1}, "mean_difference": 4.72, "mean_absolute_difference_as_percent_of_the_mean_size": 17.8, "mean_absolute_difference_in_changes_between_members_as_percent_of_their_mean_size": 7.3}, "CCSD(T) against ωB97M-V": {"on_each_member's_sign": {"agree": 3, "disagree": 0, "too_close_to_tell": 1}, "on_each_pair's_order": {"agree": 5, "disagree": 0, "too_close_to_tell": 1}, "mean_difference": -0.775, "mean_absolute_difference_as_percent_of_the_mean_size": 4.8, "mean_absolute_difference_in_changes_between_members_as_percent_of_their_mean_size": 5.4}, "ωB97M-V in C-PCM against ωB97M-V": {"on_each_member's_sign": {"agree": 4, "disagree": 0}, "on_each_pair's_order": {"agree": 6, "disagree": 0}, "mean_difference": 11.8, "mean_absolute_difference_as_percent_of_the_mean_size": 44.3, "mean_absolute_difference_in_changes_between_members_as_percent_of_their_mean_size": 16.3}}}]}